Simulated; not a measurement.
{"material": "amorphous SiO₂/largely crystalline HfO₂ with an oxide layer of 75% Zr and 25% Dy", "family": "dipole layers between amorphous silica and largely crystalline hafnia", "design": {"dopant": "Dy", "codopant": "Zr", "share": 75}, "added_cations_1e14_per_cm2": {"Dy": 1.81, "Zr": 5.44}, "method": "Learned potentials made this structure. NEP89 quenched the two films, and PET-MAD relaxed them, and then, with every mass set to 25 u, melted the middle of the stack at 5000 K, held it at 3200 K for 4.5 ps, cooled it to 1400 K in 9 ps and then to 100 K, and relaxed it. r²SCAN in our DFT code at 500 eV (PAW, Γ point, dipole correction) then relaxed it for up to 12 steps, towards 0.12 eV/Å. Atoms tagged 0 stayed where the potentials put them, and those tagged 2 moved as one body. The undoped stacks' and crystalline oxides' values were calculated beforehand in our DFT code, with the same PAW files. A threshold shift is the vacuum step of a blank, which is the same stack with a layer of HfO₂, less this stack's. The learned potential is poor for open 4f shells, so it melted Y in place of Dy, and only the DFT relaxation tells the two apart. There Dy is trivalent, with its 4f electrons held in the core, so their levels are left out of the gap.", "check_against_measurements": "This method missed its check: for six elements, differences between mean shifts were 0.32 V off, where 0.25 was allowed and predicting no change gives 0.44. That supports a large change's direction, and not its size. The other quantities are unchecked. Measured with Dy alone, in other stacks: about −0.25 V from a 1 nm cap, of which an unknown share reached the interface (Van Elshocht et al., Journal of Vacuum Science and Technology B 27, 209, 2009). No measured shift was compared for Zr.", "limits": "There is no silicon channel, gate metal or fixed charge, and the layer was put at the interface by hand. The potentials have no explicit long-range electrostatics. PET-MAD's energies favour large dipoles more than r²SCAN's do, so it probably exaggerates differences between layers. The slab's free faces can set its gap. The melt's height is fixed by an assumed volume for each oxide, which the added thickness mostly repeats.", "note": "This is one small glass. Its step scatters from glass to glass by 0.6 to 1.2 V, depending on the layer, so only the mean of many is a prediction. A state's shares are as our DFT code divides it among the atoms, and another division would give other shares.", "caution": "Some of these results are doubtful; see the notes after them.", "zero_of_the_shifts": "The blank only adds HfO₂ to HfO₂, which should shift nothing, yet its vacuum step lies 0.26 ± 0.05 V from that of the stack with no layer, for an unknown cause. So the zero of these shifts is unsure by about that much, and those from the blank were mostly more negative than the measured ones. This layer's mean shift is negative from the blank and positive from the stack with no layer, so the calculation doesn't show which way it moves a threshold.", "threshold_shift_of_all_cells_V": {"mean": -0.199, "standard_error": 0.063, "cells": 128, "mean_from_the_stack_with_no_layer": 0.065}, "r2SCAN": {"vacuum_step_hafnia_less_silica_eV": -0.571, "slab_gap_eV": 3.916, "highest_filled_state_shares": {"O": 0.96, "Si": 0.0, "Hf": 0.04, "Zr": 0.0, "Dy": 0.0}, "lowest_empty_state_shares": {"O": 0.42, "Si": 0.01, "Hf": 0.24, "Zr": 0.33, "Dy": 0.01}, "threshold_shift_V": -0.844, "largest_force_left_eV_per_angstrom": 0.092, "dopants": {"Dy": {"effective_coordination_number": 4.64, "oxygen_bond_angstrom": 2.261, "share_of_its_oxygens_on_Si": 0.62, "share_of_its_oxygens_on_Hf": 0.25}, "Zr": {"effective_coordination_number": 5.33, "oxygen_bond_angstrom": 2.086, "share_of_its_oxygens_on_Si": 0.39, "share_of_its_oxygens_on_Hf": 0.64}}, "Si_O_Si_bridges": 41, "oxygens_on_one_Si": 14, "O_O_bonds": 0}, "structure_from_the_learned_potentials": {"cell_angstrom": [10.5, 10.5, 29.0], "elements": "O O O O O Si Si O Si Si Si O Si Si O O O Si O Si Si O O Si Si Si O O O O O Si O O O O O O O O Si O O O Si O O O O O O O O Si O O O Si Si O Si Si Si O Si O Si O O O O O Hf O O O Hf O Hf O O O O O O O Hf O O O Hf Hf O O O O Hf O O O O O O Hf Hf O Hf O Hf O O Hf O O Hf Hf O O Hf O Hf O Hf O Hf O Hf O O Hf O Hf O O Hf O O O O O O O Hf Hf O O Zr O O O O O Zr O O Zr Zr Dy O Zr O O Zr Dy O O O", "tags": "10101100000011110010110100110001001100111010000101011100101101001011011021122222121211221221222121211111111222211122211221121112221212122121121111111111111111111111111", "positions_angstrom": [[9.812, 7.498, 10.031], [6.463, 9.793, 5.161], [7.066, 4.574, 12.222], [7.145, 3.904, 5.542], [4.534, 5.515, 11.696], [9.269, 0.95, 8.873], [5.062, 9.721, 5.999], [4.737, 3.018, 6.085], [2.286, 0.317, 6.079], [1.471, 7.931, 7.348], [6.609, 5.971, 8.434], [3.157, 4.156, 7.815], [2.944, 5.787, 11.454], [9.054, 6.476, 11.024], [1.346, 8.366, 8.932], [1.963, 4.642, 12.043], [5.326, 6.929, 8.06], [5.747, 4.28, 6.277], [3.893, 6.063, 16.073], [3.699, 2.698, 7.275], [0.265, 8.797, 10.045], [5.386, 3.408, 10.508], [3.79, 0.089, 5.443], [1.436, 3.438, 12.999], [8.681, 3.822, 6.11], [6.807, 9.943, 8.428], [9.993, 10.261, 9.752], [5.599, 8.849, 12.117], [4.597, 8.189, 5.89], [6.177, 4.528, 7.828], [0.676, 4.201, 8.454], [4.198, 2.409, 10.065], [8.748, 3.639, 7.73], [8.982, 10.395, 5.222], [9.758, 6.134, 12.469], [6.575, 5.738, 10.005], [1.889, 9.407, 6.79], [8.011, 6.479, 7.714], [9.642, 2.333, 9.712], [7.653, 0.809, 8.826], [2.189, 4.326, 9.082], [4.516, 2.015, 8.494], [4.204, 2.206, 14.014], [9.978, 0.842, 7.438], [9.97, 1.032, 5.822], [5.452, 10.163, 7.538], [8.366, 7.775, 5.399], [2.688, 3.074, 10.028], [2.732, 6.909, 7.096], [0.695, 9.138, 11.57], [0.962, 0.732, 5.215], [10.469, 9.989, 14.011], [4.129, 1.309, 11.291], [5.379, 6.162, 15.396], [9.45, 2.54, 5.463], [2.49, 1.681, 6.952], [7.758, 7.376, 11.48], [7.912, 9.303, 5.74], [7.048, 8.871, 11.366], [6.649, 9.091, 9.77], [9.066, 6.73, 6.454], [5.893, 4.8, 11.144], [4.341, 6.862, 6.75], [4.889, 5.607, 5.845], [3.518, 1.344, 12.821], [9.337, 5.275, 5.772], [9.671, 3.875, 9.056], [8.102, 9.993, 11.881], [0.046, 7.358, 6.784], [2.527, 5.713, 9.867], [9.177, 4.999, 10.156], [7.828, 9.237, 7.374], [9.595, 9.344, 22.299], [6.899, 5.495, 19.409], [10.339, 3.175, 12.79], [0.208, 0.594, 22.019], [6.927, 7.593, 23.39], [5.776, 2.344, 23.829], [4.336, 2.342, 22.309], [2.967, 9.335, 23.772], [9.076, 9.226, 20.155], [0.523, 5.844, 23.835], [1.904, 4.8, 16.877], [5.776, 5.847, 23.829], [0.808, 9.26, 16.765], [9.458, 2.258, 20.154], [6.928, 4.094, 23.395], [2.966, 5.838, 23.783], [9.064, 7.48, 18.058], [0.209, 4.092, 22.022], [9.593, 2.344, 22.302], [2.825, 7.774, 19.742], [2.93, 0.592, 21.824], [5.456, 4.092, 22.013], [2.967, 2.334, 23.788], [4.111, 9.395, 20.031], [9.594, 5.844, 22.298], [6.57, 0.331, 18.541], [0.524, 2.341, 23.839], [10.304, 1.814, 16.075], [4.242, 2.163, 20.109], [8.259, 5.174, 15.089], [4.076, 6.131, 20.076], [9.902, 10.377, 15.938], [7.992, 7.245, 19.778], [2.479, 7.908, 14.738], [0.027, 8.963, 18.615], [5.457, 7.59, 22.004], [4.339, 5.84, 22.308], [2.933, 7.58, 21.823], [8.215, 2.347, 23.767], [8.65, 7.002, 16.167], [1.974, 1.905, 12.635], [1.291, 7.24, 18.496], [1.676, 7.589, 23.408], [1.674, 4.089, 23.415], [8.184, 4.094, 21.81], [7.993, 2.686, 14.267], [5.201, 5.99, 18.445], [8.183, 0.598, 21.81], [6.924, 0.594, 23.392], [4.717, 4.114, 17.81], [2.818, 0.782, 19.684], [8.215, 9.344, 23.76], [7.024, 3.459, 15.775], [0.097, 6.817, 15.533], [5.558, 2.303, 18.528], [2.931, 4.081, 21.831], [0.525, 9.341, 23.836], [4.34, 9.34, 22.301], [6.981, 2.409, 19.924], [1.676, 0.59, 23.41], [3.812, 7.694, 17.956], [0.212, 7.594, 22.014], [8.431, 3.97, 19.512], [5.776, 9.344, 23.822], [8.216, 5.848, 23.762], [9.311, 5.791, 20.226], [8.186, 7.592, 21.807], [6.308, 7.914, 18.89], [6.463, 6.478, 16.57], [5.454, 0.594, 22.007], [8.243, 0.724, 19.671], [4.119, 0.852, 15.701], [5.411, 7.167, 14.18], [8.518, 8.823, 15.614], [0.765, 2.992, 17.368], [2.705, 7.229, 12.18], [4.92, 9.574, 16.062], [4.013, 0.661, 17.967], [3.542, 10.381, 13.596], [9.363, 0.072, 18.014], [4.095, 8.354, 13.329], [5.598, 2.037, 16.273], [7.38, 3.358, 17.695], [8.693, 4.307, 13.318], [5.195, 9.392, 18.053], [0.665, 7.873, 13.52], [2.701, 2.168, 16.333], [3.448, 3.927, 15.776], [5.472, 4.564, 14.992], [9.85, 4.095, 18.108], [1.937, 6.91, 16.53], [9.963, 0.474, 12.208], [1.471, 1.897, 18.86], [1.952, 3.969, 14.414], [1.556, 9.525, 19.762]]}, "structure_after_r2SCAN": {"cell_angstrom": [10.5, 10.5, 29.0], "elements": "O O O O O Si Si O Si Si Si O Si Si O O O Si O Si Si O O Si Si Si O O O O O Si O O O O O O O O Si O O O Si O O O O O O O O Si O O O Si Si O Si Si Si O Si O Si O O O O O Hf O O O Hf O Hf O O O O O O O Hf O O O Hf Hf O O O O Hf O O O O O O Hf Hf O Hf O Hf O O Hf O O Hf Hf O O Hf O Hf O Hf O Hf O Hf O O Hf O Hf O O Hf O O O O O O O Hf Hf O O Zr O O O O O Zr O O Zr Zr Dy O Zr O O Zr Dy O O O", "tags": "10101100000011110010110100110001001100111010000101011100101101001011011021122222121211221221222121211111111222211122211221121112221212122121121111111111111111111111111", "positions_angstrom": [[9.847, 7.39, 10.001], [6.463, 9.793, 5.161], [7.038, 4.49, 12.172], [7.145, 3.904, 5.542], [4.489, 5.359, 11.627], [9.269, 0.912, 8.875], [5.062, 9.721, 5.999], [4.737, 3.018, 6.085], [2.286, 0.317, 6.079], [1.471, 7.931, 7.348], [6.609, 5.971, 8.434], [3.157, 4.156, 7.815], [2.927, 5.721, 11.421], [9.042, 6.406, 11.002], [1.345, 8.357, 8.916], [1.925, 4.566, 11.98], [5.326, 6.929, 8.06], [5.747, 4.28, 6.277], [3.98, 5.448, 15.799], [3.699, 2.698, 7.275], [0.243, 8.735, 10.024], [5.414, 3.277, 10.515], [3.79, 0.089, 5.443], [1.463, 3.246, 12.81], [8.681, 3.822, 6.11], [6.807, 9.943, 8.428], [9.947, 10.189, 9.73], [5.648, 8.728, 12.222], [4.597, 8.189, 5.89], [6.177, 4.528, 7.828], [0.676, 4.201, 8.454], [4.194, 2.338, 10.051], [8.748, 3.639, 7.73], [8.982, 10.395, 5.222], [9.721, 5.999, 12.434], [6.54, 5.692, 9.993], [1.889, 9.407, 6.79], [8.011, 6.479, 7.714], [9.662, 2.297, 9.684], [7.65, 0.809, 8.812], [2.187, 4.303, 9.078], [4.516, 2.015, 8.494], [4.142, 1.874, 13.857], [9.978, 0.842, 7.438], [9.97, 1.032, 5.822], [5.452, 10.163, 7.538], [8.366, 7.775, 5.399], [2.699, 3.046, 10.016], [2.732, 6.909, 7.096], [0.69, 9.052, 11.526], [0.962, 0.732, 5.215], [10.502, 9.709, 13.89], [4.119, 1.126, 11.151], [5.47, 5.569, 15.119], [9.45, 2.54, 5.463], [2.49, 1.681, 6.952], [7.766, 7.329, 11.412], [7.912, 9.303, 5.74], [7.035, 8.814, 11.374], [6.619, 9.097, 9.778], [9.066, 6.73, 6.454], [5.871, 4.707, 11.099], [4.341, 6.862, 6.75], [4.889, 5.607, 5.845], [3.446, 1.056, 12.64], [9.337, 5.275, 5.772], [9.678, 3.832, 9.046], [8.088, 9.927, 11.878], [0.046, 7.358, 6.784], [2.498, 5.699, 9.838], [9.135, 4.919, 10.148], [7.828, 9.237, 7.374], [9.464, 8.672, 21.96], [6.812, 4.857, 19.028], [10.385, 2.973, 12.554], [0.077, -0.078, 21.681], [6.796, 6.921, 23.051], [5.645, 1.672, 23.49], [4.205, 1.67, 21.971], [2.836, 8.663, 23.433], [8.965, 8.574, 19.834], [0.392, 5.172, 23.496], [1.978, 4.212, 16.714], [5.645, 5.175, 23.49], [0.734, 8.888, 16.544], [9.322, 1.594, 19.819], [6.797, 3.422, 23.056], [2.835, 5.166, 23.444], [8.986, 6.908, 17.749], [0.078, 3.42, 21.684], [9.462, 1.672, 21.963], [2.714, 7.13, 19.423], [2.799, -0.08, 21.485], [5.325, 3.42, 21.674], [2.836, 1.662, 23.449], [4.018, 8.731, 19.66], [9.463, 5.172, 21.959], [6.42, -0.336, 18.192], [0.393, 1.669, 23.5], [10.137, 1.4, 15.849], [4.136, 1.461, 19.741], [8.297, 4.574, 14.951], [3.968, 5.481, 19.714], [9.791, 9.941, 15.753], [7.89, 6.612, 19.444], [2.517, 7.462, 14.689], [-0.064, 8.378, 18.311], [5.326, 6.918, 21.665], [4.208, 5.168, 21.97], [2.802, 6.908, 21.485], [8.084, 1.676, 23.428], [8.66, 6.491, 15.853], [1.952, 1.7, 12.414], [1.185, 6.662, 18.161], [1.545, 6.917, 23.07], [1.543, 3.417, 23.076], [8.053, 3.422, 21.471], [8.063, 2.215, 13.782], [5.116, 5.353, 18.112], [8.052, -0.074, 21.471], [6.793, -0.078, 23.054], [4.687, 3.452, 17.501], [2.715, 0.087, 19.341], [8.084, 8.672, 23.421], [7.105, 2.755, 15.434], [0.115, 6.325, 15.299], [5.479, 1.632, 18.208], [2.8, 3.41, 21.492], [0.394, 8.67, 23.497], [4.21, 8.668, 21.962], [6.848, 1.768, 19.602], [1.545, -0.082, 23.072], [3.691, 7.073, 17.606], [0.081, 6.922, 21.676], [8.351, 3.333, 19.184], [5.645, 8.672, 23.484], [8.085, 5.176, 23.423], [9.185, 5.158, 19.896], [8.055, 6.92, 21.469], [6.167, 7.296, 18.61], [6.485, 5.986, 16.311], [5.323, -0.078, 21.669], [8.091, 0.078, 19.369], [3.998, 0.312, 15.414], [5.493, 6.574, 13.906], [8.52, 8.317, 15.3], [0.761, 2.461, 17.131], [2.727, 7.133, 12.17], [4.776, 8.923, 15.519], [3.872, -0.076, 17.558], [3.385, 10.089, 13.39], [9.196, -0.512, 17.754], [4.239, 8.064, 13.511], [5.581, 1.389, 15.944], [7.385, 2.664, 17.362], [8.712, 4.012, 13.09], [5.086, 8.705, 17.662], [0.735, 7.656, 13.407], [2.637, 1.627, 16.068], [3.538, 3.347, 15.538], [5.599, 3.963, 14.785], [9.837, 3.53, 17.873], [1.949, 6.245, 16.277], [9.947, 0.38, 12.228], [1.368, 1.209, 18.548], [1.985, 3.637, 14.259], [1.449, 8.864, 19.509]]}, "notes_on_the_results": {"known_limit": "Where our DFT code holds a lanthanide's 4f shell in the core, it uses pslibrary's PAW files with an added f projector. That projector was set by agreement with VASP, so a repeat in VASP isn't wholly independent. "}, "run_times": ["melt and quench of 2 cells with the learned potential PET-MAD, 64 runs (167 atoms): 2,020 to 5,222 s each on 4 vCPUs (AMD EPYC, Intel Xeon).", "r²SCAN relaxation in our DFT code, 128 runs (167 atoms): 122 to 805 s each on 16 vCPUs (AMD EPYC, Intel Xeon).", "HSE06 single point in our DFT code, 4 runs (167 atoms): 458 to 646 s each on 16 vCPUs (AMD EPYC)."]}